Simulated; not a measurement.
{"formula": "AgPdSe3", "space_group": "C2/m", "property": "band gap", "method": {"name": "HSE06, without phonons or spin–orbit coupling", "program": "dft", "known_error": "In our tests HSE06 closed several narrow gaps, of up to 0.3 eV, and an optical one of 0.75 eV. A zero can also be false where the real crystal has a lower symmetry."}, "notes": ["The calculation keeps the crystal's symmetry, so it could miss a gap that needs orbitals or charges to order, or atoms to pair."], "structure": {"cell": {"a": 6.96, "b": 12.258, "c": 5.915, "beta": 119.73}, "sites": [["Ag", "4i", 0.1237, 0, 0.2871], ["Pd", "4g", 0, 0.3329, 0], ["Se", "4i", 0.4841, 0, 0.2381], ["Se", "8j", 0.0784, 0.1877, 0.7383]], "relaxed_in": "r²SCAN", "starting_structure": "a calculated one from the Alexandria database"}, "values": {"band_gap_eV": 0.0}, "ground_state": {"method": "r²SCAN", "program": "dft", "energy_above_hull_meV_per_atom": 60, "band_gap_eV": 0.0, "magnetic_order": "none"}, "run_times": {"this_property": ["HSE06 single point with band energies (10 atoms, 80 k-points, bands at 12 k-points): 41 s on 16 vCPUs (AMD EPYC).", "HSE06 single point (10 atoms, 80 k-points): 27 s on 16 vCPUs (AMD EPYC).", "Together these used 18 vCPU-minutes."]}}